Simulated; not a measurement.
{"formula": "Li3CuU2S6", "space_group": "P-1", "property": "band gap", "method": {"name": "HSE06, without phonons or spin–orbit coupling", "program": "dft", "known_error": "We have no test on such magnets, and in our tests on four magnetic dioxides of actinides HSE06 missed the measured gap by 0.3 eV on average."}, "notes": ["The least direct gap is taken within one spin.", "HSE06 with spin–orbit coupling isn't set up here for magnets.", "Spin–orbit coupling, which is left out, splits a partly filled f shell, and may change this gap markedly.", "Coordinates of k are in the reciprocal axes of the conventional cell.", "The remaining notes are on the crystal's structure and ground state.", "A partly filled 5f shell has several states in r²SCAN, and a calculation can end in one that is up to 0.1 eV per atom above the lowest, with another gap and another ranking of the magnetic orders. An order of the 5f electrons can distort a crystal far more here than it really does: in our tests it strained a cubic one by 3.5%.", "The ground state's moments on uranium are the spins alone, without the orbital moments that spin–orbit coupling brings. The real moments on uranium, and their order, may be quite different, or they may vanish.", "r²SCAN puts the filled 5f levels of uranium too high and the empty ones too low, which can close a gap, and then makes its magnetic order unreliable.", "r²SCAN can give a metal moments that are too large, or that the real one lacks, and can choose the wrong order."], "caution": "The crystal's structure or ground state is in some doubt; see the notes after the results.", "structure": {"cell": {"a": 6.567, "b": 6.736, "c": 11.709, "alpha": 83.46, "beta": 75.16, "gamma": 80.54}, "sites": [["Li", "1a", 0, 0, 0], ["Li", "1h", 0.5, 0.5, 0.5], ["Li", "2i", 0.1528, 0.4855, 0.8188], ["Li", "2i", 0.3245, 0.014, 0.6594], ["Cu", "2i", 0.3865, 0.6643, 0.1827], ["U", "2i", 0.0767, 0.2531, 0.4173], ["U", "2i", 0.4072, 0.2457, 0.0875], ["S", "2i", 0.0325, 0.1515, 0.2091], ["S", "2i", 0.1456, 0.3818, 0.6123], ["S", "2i", 0.2204, 0.6265, 0.0391], ["S", "2i", 0.2809, 0.8904, 0.4676], ["S", "2i", 0.3641, 0.1251, 0.8782], ["S", "2i", 0.4553, 0.3708, 0.2897]], "relaxed_in": "r²SCAN", "starting_structure": "a calculated one from the Alexandria database"}, "values": {"band_gap_eV": 2.15, "gap_type": "indirect", "valence_top_at": "zone-boundary point k = (0.5, 0.5, 0.5)", "conduction_bottom_at": "zone-boundary point k = (0, 0.5, 0.5)", "least_direct_gap_eV": 2.19, "least_direct_gap_at": "zone-boundary point k = (0.5, 0.5, 0.5)", "band_gap_with_spin_orbit_eV": null}, "ground_state": {"method": "r²SCAN", "program": "dft", "energy_above_hull_meV_per_atom": 43, "band_gap_eV": 0.0, "band_gap_with_spin_orbit_eV": 0.0, "magnetic_order": "ferromagnetic", "kind_of_order_is_decided_in_this_method": false}, "notes_on_the_results": {"notes": ["Both edges belong to the majority spin.", "The structure was relaxed as a metal's, since r²SCAN leaves it no gap.", "The remaining notes are on the crystal's structure and ground state.", "The crystal's relaxation began in space group C2/m with 12 atoms in the primitive cell, and didn't keep that symmetry.", "The magnetic order is undecided, since an order that lay near or below parallel spins in rougher runs has no final run on this structure.", "The ground state's bands, in r²SCAN, touch or overlap only slightly, and that functional can close a real gap."]}, "run_times": {"this_property": ["HSE06 single point with band energies (24 atoms, 32 k-points, bands at 11 k-points, spin-polarised): 82 min on 32 vCPUs (Intel Xeon).", "PBEsol+U single point, with its SCF unconverged (24 atoms, 9 k-points, spin-polarised): 1.7 min on 4 vCPUs (Intel Xeon).", "PBEsol+U single point, 2 runs (24 atoms, 9 k-points, spin-polarised): 51 s to 10 min each on 4 vCPUs (Intel Xeon).", "PBEsol+U search for the lowest filling of the orbitals (24 atoms, 9 k-points, spin-polarised, light settings): 8.7 min on 4 vCPUs (Intel Xeon).", "HSE06 single point with band energies, with its SCF unconverged, 2 runs (24 atoms, 32 k-points, bands at 11 k-points, spin-polarised): 5.8 to 14 min each on 32 vCPUs (Intel Xeon).", "Together these used 55 vCPU-hours."]}}